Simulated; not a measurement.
{"formula": "K3NaCe3S8", "space_group": "R-3m", "property": "spin–orbit splittings at the band edges", "method": {"name": "r²SCAN with spin–orbit coupling", "program": "dft", "known_error": "In our tests on 11 semiconductors with no atom heavier than tellurium, r²SCAN's split-off energies were typically 5% under the measured ones (in Carrier and Wei, arXiv:cond-mat/0403409), while its gaps are usually too narrow, and its spin splittings have had only one test against measurement (Sakano et al., arXiv:1205.3005)."}, "notes": ["The bands, and so the gap, were made self-consistent with spin–orbit coupling, with no atom moved.", "The crystal has an inversion, which with time reversal keeps every level twofold, so no band's spins are split.", "Coordinates of k are in the reciprocal axes of the conventional cell.", "The remaining notes are on the crystal's structure and ground state.", "r²SCAN leaves the 4f electron of trivalent Ce at the Fermi level, which can make an insulator a metal. A partly filled 4f shell has several states in r²SCAN, and a calculation can end in one that is up to 0.1 eV per atom above the lowest."], "caution": "The crystal's structure or ground state is in some doubt; see the notes after the results.", "structure": {"cell": {"a": 8.178, "c": 21.582}, "sites": [["K", "9d", 0.5, 0, 0.5], ["Na", "3a", 0, 0, 0], ["Ce", "9e", 0.5, 0, 0], ["S", "6c", 0, 0, 0.2637], ["S", "18h", 0.1566, 0.8434, 0.6002]], "relaxed_in": "r²SCAN+rVV10", "starting_structure": "a calculated one from the Alexandria database"}, "values": {"r²SCAN_gap_without_the_coupling_eV": 1.08, "r²SCAN_gap_with_the_coupling_eV": 0.94, "valence_top_at": "zone-boundary point k = (0, 0.5, 1)", "conduction_bottom_at": "zone-boundary point k = (0, 0, 1.5)", "valence_spin_splitting_meV": 0, "valence_spin_splitting_coefficient_α_eV_Å": 0, "conduction_spin_splitting_meV": 0, "conduction_spin_splitting_coefficient_α_eV_Å": 0}, "ground_state": {"method": "r²SCAN+rVV10", "program": "dft", "energy_above_hull_meV_per_atom": 76, "magnetic_order": "none"}, "notes_on_the_results": {"notes": ["Without the coupling, neither edge is a threefold level that lies clear of the other bands, so no split-off energy is given.", "The remaining notes are on the crystal's structure and ground state.", "At its size, the gap in r²SCAN+rVV10 is typically 20 to 40% too narrow, by our tests, and can be under half the real one.", "Its Ce comes out tetravalent, with no moment, which is doubtful in a compound without N, O, F or Cl: in our tests Ce was trivalent in all 30 such compounds that had a gap and a measured structure, though most of their formulas ask for that. So the real crystal, if it exists, may have moments on Ce, and then a narrower gap or none, whatever the method's usual error."]}, "run_times": {"this_property": ["r²SCAN single point, 2 runs (15 atoms): 13 s (3×3×3 k-mesh) and 15 s (98 k-points) on 4 vCPUs (Intel Xeon).", "r²SCAN single point with band energies (15 atoms, 3×3×3 k-mesh, bands at 36 k-points): 8 s on 16 vCPUs (Intel Xeon).", "r²SCAN single point with band energies (15 atoms, 3×3×3 k-mesh, bands at 27 k-points): 24 s on 4 vCPUs (Intel Xeon).", "r²SCAN+SOC single point with band energies (15 atoms, 3×3×3 k-mesh, with a search for the band edges over many further k-points): 15 s on 16 vCPUs (Intel Xeon).", "Together these used 9.6 vCPU-minutes."]}}